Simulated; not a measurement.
{"formula": "Na5InBr6", "space_group": "C2/m", "property": "refractive index and optical absorption", "method": {"name": "r²SCAN+rVV10 by independent particles, moved to HSE06's gap, without excitons, local fields, phonons or spin–orbit coupling", "program": "dft", "known_error": "In our tests on 54 crystals with direct gaps over 1.2 eV, it missed the refractive index measured below the gap by 3% on average, while Abbe numbers were about a quarter too high, and absorption near the edge was often only half the measured."}, "notes": ["The onsets share the error of HSE06's gap. In our tests on 31 oxides and halides of Zn, Cd, Ga, In, Ge, Sn or Sb, HSE06's gap was nearly always narrower than the measured one, by 0.55 eV on average.", "Coordinates of k are in the reciprocal axes of the conventional cell.", "The remaining notes are on the crystal's structure and ground state.", "The gap of a halide in r²SCAN+rVV10 is typically 25 to 35% too narrow, by our tests."], "structure": {"cell": {"a": 7.413, "b": 12.821, "c": 7.378, "beta": 109.71}, "sites": [["Na", "2a", 0, 0, 0], ["Na", "4g", 0, 0.3385, 0], ["Na", "4h", 0, 0.1681, 0.5], ["In", "2d", 0, 0.5, 0.5], ["Br", "4i", 0.2348, 0, 0.763], ["Br", "8j", 0.2357, 0.1769, 0.241]], "relaxed_in": "r²SCAN+rVV10", "starting_structure": "a calculated one from the Alexandria database"}, "values": {"refractive_index_at_long_wavelengths": 1.84, "electronic_permittivity": 3.37, "refractive_index_at_589_nm": 1.9, "birefringence_at_long_wavelengths": 0.005, "birefringence_at_589_nm": 0.005, "abbe_number": 19, "onset_of_direct_absorption_at_1_per_μm_eV": 3.92, "onset_above_band_gap_eV": 0.04, "onset_of_direct_absorption_at_10_per_μm_eV": 4.29, "direct_absorption_at_589_nm_per_μm": 0, "efficiency_of_an_ideal_solar_cell_0.5_μm_thick_by_direct_absorption_percent": 0.1}, "ground_state": {"method": "r²SCAN+rVV10", "program": "dft", "energy_above_hull_meV_per_atom": 31, "magnetic_order": "none"}, "notes_on_the_results": {"notes": ["Every transition is moved up by 0.44 eV, which makes the least direct gap 3.89 eV, as in HSE06. That is also its band gap, to within 0.02 eV.", "The transition across r²SCAN+rVV10's least direct gap, at the zone-boundary point k = (0, 0, 0.5), is allowed: its Kane energy 2|p|²/m is 1.22 eV, as a mean over polarisations.", "Some polarisation reaches 1 per μm at 3.89 eV, and at 4.27 eV all of them do, a spread of 0.37 eV. The first polarisation lies perpendicular to the ab plane and the last along b, 90° apart.", "Up to 11 eV, the mean ε₂, smoothed by 0.1 eV, has peaks of 3.9 at 4.7 eV, 4.6 at 6.8 eV and 5.0 at 9.2 eV."]}, "run_times": {"this_property": ["HSE06 single point with band energies (12 atoms, 3×3×3 k-mesh, bands at 8 k-points): 16 s on 16 vCPUs (Intel Xeon).", "r²SCAN+rVV10 single point with independent-particle optics (12 atoms, 60 k-points, 30-point k-mesh for the optics, 110 bands, k·p interpolation between the k-points): 2.4 min on 4 vCPUs (Intel Xeon).", "r²SCAN+rVV10 single point with independent-particle optics (12 atoms, 60 k-points, 1 k-point for the optics, 26 empty bands): 26 s on 4 vCPUs (Intel Xeon).", "Together these used 15 vCPU-minutes."]}}